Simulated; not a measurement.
{"material": "amorphous Ti₇₉Pb₂₁ oxide", "family": "optical oxide films and glasses", "design": {"base": "Ti", "second": "Pb", "second_percent": 21, "third": null, "third_percent": 0, "fourth": null, "fourth_percent": 0}, "nominal_atomic_percent": {"O": 64.16, "Pb": 7.53, "Ti": 28.32}, "method": "One cell of this glass, which learned potentials quenched from the melt and DFT then relaxed. One cell's values scatter about the glass's. Springs kept the hot anions from pairing. So fast a quench leaves more disorder than a real glass has, and the composition may really crystallise or unmix. VASP then calculated the cells in r²SCAN+rVV10 at one k-point, without spin. A learned potential proposes how the ions follow a strain or a field, and directions in which it slides are pinned. That can leave one cell's modulus a fifth too high. The moduli are Voigt's averages, an upper bound. Neighbours are counted within 1.32 times the cation's usual distance to its three nearest anions, and their means are over the cations. The mean bond length averages each kind of bond's median. The formation energy is from the elements' crystals and molecules, with no correction. The electrons' responses are plain r²SCAN's. The spectrum is of independent electrons on a finer mesh, with the empty bands raised by HSE06's shift. Tauc's line is fitted where α is 30,000 to 200,000 per cm, and no gap is given where it ends well below the cells' lowest transitions. The index is at 633 nm, from ε∞ in a finite field, with that spectrum's dispersion.", "check_against_measurements": {"summary": "Against measurements on dense films and bulk glasses of oxides and oxynitrides, this method's mean error, and its root-mean-square error in a change, were: density 1% low and 5% (45 cases); Young's modulus 18% low and 21% (29 cases); index 1% high and 3% (34 cases); dielectric constant κ 3% low and 37% (76 cases); Tauc gap 13% low and 23% (31 cases, and 1 with no value). Over amorphous materials of all sorts, they were 1% high and 2% for 50 bond lengths, and 1% high and 13% for 53 coordination numbers. No formation energy or thermal conductivity was compared.", "properties": {"density": {"bar": "met", "least_change_taken_as_resolved": "12%"}, "Young's modulus": {"bar": "missed, with an error in a change of 21% (23% among films), against a bar of 11% and 64% for predicting no change", "least_change_taken_as_resolved": "26%"}, "refractive index": {"bar": "missed, with an error in a change of 4.1% among films, against a bar of 3.5% and 19% for predicting no change", "least_change_taken_as_resolved": "7%"}, "dielectric constant κ": {"bar": "missed, with an error in a change of 37% (45% among films), against a bar of 15% and 90% for predicting no change", "least_change_taken_as_resolved": "57%"}, "Tauc gap": {"bar": "missed, with an error in a change of 23%, against a bar of 9% and 39% for predicting no change", "least_change_taken_as_resolved": "26%"}, "mean bond length": {"bar": "missed, with an error in a change of 2.7% among films, against a bar of 2% and 22% for predicting no change", "least_change_taken_as_resolved": "4%"}, "mean coordination number": {"bar": "missed, with an error in a change of 13% (15% among films), against a bar of 10% and 69% for predicting no change", "least_change_taken_as_resolved": "17%"}}}, "atoms_in_the_cell": {"O": 64, "Pb": 8, "Ti": 28}, "density_g_per_cm3": 5.139, "youngs_modulus_gpa": 87.256, "mean_coordination": 5.611, "mean_bond_length_angstrom": 2.095, "formation_energy_ev_per_atom": -2.994, "bulk_modulus_gpa": 80.738, "shear_modulus_gpa": 33.055, "failures": [], "structure_from_the_learned_potential": {"cubic_cell_side_angstrom": 10.904, "positions_angstrom": {"O": [[7.965, 5.062, 0.596], [2.133, 7.77, 7.469], [4.791, 10.039, 7.92], [5.607, 10.733, 2.892], [6.655, 9.826, 9.697], [10.854, 0.892, 1.744], [2.95, 4.687, 8.489], [10.415, 0.993, 9.596], [2.402, 1.24, 0.167], [4.884, 7.243, 7.084], [3.894, 9.652, 10.488], [6.832, 7.824, 3.397], [10.316, 2.583, 4.244], [8.713, 6.066, 3.424], [4.092, 3.944, 4.953], [1.722, 2.657, 7.364], [2.891, 7.207, 9.852], [10.1, 9.785, 7.333], [6.803, 2.753, 1.385], [7.861, 7.276, 9.517], [9.834, 2.271, 7.066], [5.142, 5.973, 9.213], [3.826, 3.628, 10.83], [7.141, 9.905, 1.277], [4.539, 1.435, 5.718], [1.707, 3.544, 5.034], [4.145, 8.327, 2.579], [7.104, 8.271, 7.241], [6.52, 4.432, 4.844], [2.67, 5.773, 6.285], [7.543, 5.506, 7.381], [8.47, 0.983, 2.416], [0.782, 6.949, 1.402], [9.595, 2.778, 0.667], [4.728, 3.675, 7.234], [6.357, 3.437, 9.641], [0.188, 6.154, 4.487], [5.13, 0.937, 0.518], [4.338, 9.515, 5.127], [6.079, 5.343, 2.435], [1.714, 9.93, 8.768], [9.36, 9.743, 0.053], [6.341, 7.629, 0.866], [9.532, 4.609, 5.912], [1.304, 9.618, 0.747], [7.195, 2.661, 6.917], [0.083, 4.462, 2.618], [8.944, 7.471, 1.016], [2.387, 7.141, 3.997], [8.946, 3.8, 9.128], [4.386, 1.551, 8.965], [2.361, 10.406, 3.109], [1.414, 8.962, 5.293], [8.414, 3.638, 3.092], [6.453, 1.978, 4.201], [4.611, 3.005, 2.597], [0.9, 0.769, 5.53], [2.753, 4.969, 2.62], [10.487, 8.999, 2.81], [10.725, 7.196, 6.868], [2.394, 2.047, 2.452], [0.24, 8.07, 9.728], [6.692, 10.374, 5.759], [7.808, 1.174, 10.684]], "Pb": [[0.911, 2.759, 9.641], [8.691, 7.039, 5.806], [2.829, 0.339, 7.029], [10.331, 10.118, 4.855], [4.901, 6.184, 4.445], [8.599, 0.414, 7.993], [9.729, 6.002, 10.196], [4.332, 6.098, 0.525]], "Ti": [[5.049, 10.758, 9.729], [6.498, 3.615, 3.048], [4.681, 3.352, 9.104], [3.401, 6.486, 8.177], [1.658, 0.397, 1.642], [0.405, 8.642, 8.038], [2.909, 3.989, 6.593], [10.598, 8.525, 1.206], [5.585, 0.351, 4.687], [9.663, 2.357, 2.521], [5.552, 9.063, 6.665], [5.789, 3.018, 5.777], [3.856, 2.212, 1.027], [2.956, 8.972, 3.95], [1.372, 7.133, 5.756], [7.856, 3.373, 10.764], [2.93, 3.444, 3.552], [8.583, 3.751, 7.316], [0.366, 2.38, 5.878], [9.531, 0.732, 0.198], [2.199, 8.931, 10.163], [7.62, 6.447, 2.028], [1.187, 5.985, 2.85], [5.875, 8.846, 2.315], [7.705, 8.728, 10.753], [6.792, 0.796, 1.603], [6.567, 6.717, 8.247], [9.806, 4.68, 4.054]]}}, "structure_relaxed_by_dft": {"cubic_cell_side_angstrom": 10.913, "positions_angstrom": {"O": [[8.091, 4.945, 0.446], [2.119, 7.773, 7.448], [4.794, 10.022, 7.966], [5.628, 10.776, 2.955], [6.596, 9.784, 9.87], [10.829, 0.853, 1.792], [2.909, 4.679, 8.492], [10.473, 0.941, 9.57], [2.379, 1.291, 0.163], [4.879, 7.242, 7.084], [3.842, 9.671, 10.545], [6.593, 8.122, 4.037], [10.318, 2.688, 4.167], [8.699, 6.173, 3.386], [4.078, 3.918, 4.965], [1.672, 2.66, 7.316], [2.912, 7.224, 9.829], [10.126, 9.834, 7.284], [6.849, 2.709, 1.376], [7.72, 7.291, 9.591], [9.79, 2.214, 6.943], [5.118, 5.92, 9.207], [3.86, 3.684, 10.862], [7.217, 9.866, 1.439], [4.511, 1.469, 5.742], [1.695, 3.593, 4.994], [4.208, 8.331, 2.657], [7.107, 8.288, 7.277], [6.511, 4.448, 4.821], [2.662, 5.774, 6.283], [7.601, 5.517, 7.452], [8.42, 0.989, 2.559], [0.979, 7.022, 1.367], [9.644, 2.691, 0.646], [4.702, 3.692, 7.246], [6.366, 3.382, 9.642], [0.191, 6.2, 4.468], [5.142, 0.923, 0.559], [4.285, 9.618, 5.191], [6.137, 5.324, 2.389], [1.735, 9.918, 8.75], [9.362, 9.713, 0.08], [6.564, 7.557, 1.179], [9.521, 4.607, 5.861], [1.242, 9.69, 0.69], [7.164, 2.682, 6.92], [0.088, 4.594, 2.554], [9.089, 7.348, 0.891], [2.412, 7.172, 4.039], [8.978, 3.621, 9.074], [4.367, 1.576, 9.022], [2.356, 10.394, 3.068], [1.405, 8.996, 5.291], [8.416, 3.764, 2.996], [6.448, 2.003, 4.242], [4.63, 3.012, 2.581], [0.914, 0.809, 5.411], [2.792, 5.0, 2.617], [10.483, 8.911, 2.798], [10.709, 7.228, 6.857], [2.424, 2.04, 2.46], [0.239, 8.074, 9.693], [6.681, 10.478, 5.895], [7.864, 1.128, 10.693]], "Pb": [[0.893, 2.798, 9.604], [8.625, 7.107, 5.742], [2.794, 0.316, 6.993], [10.324, 10.135, 4.805], [4.909, 6.263, 4.463], [8.561, 0.393, 7.938], [9.668, 6.043, 9.893], [4.327, 6.101, 0.573]], "Ti": [[5.022, 10.731, 9.765], [6.492, 3.603, 3.037], [4.665, 3.364, 9.112], [3.397, 6.473, 8.176], [1.644, 0.413, 1.636], [0.404, 8.665, 7.999], [2.886, 3.991, 6.579], [10.648, 8.471, 1.181], [5.581, 0.388, 4.759], [9.587, 2.354, 2.508], [5.573, 9.084, 6.674], [5.761, 3.059, 5.773], [3.858, 2.215, 1.001], [2.957, 9.009, 3.978], [1.368, 7.145, 5.758], [7.88, 3.18, 10.664], [2.946, 3.455, 3.544], [8.589, 3.722, 7.258], [0.355, 2.402, 5.806], [9.637, 0.686, 0.171], [2.173, 8.93, 10.161], [7.777, 6.152, 1.811], [1.239, 6.039, 2.838], [5.96, 8.846, 2.588], [7.722, 8.718, 10.911], [6.791, 0.759, 1.64], [6.537, 6.71, 8.259], [9.834, 4.76, 4.006]]}}, "run_times": ["melt and quench on the learned potential PET-MAD-S 1.6 (with VASP's single points, to correct its pressure), 6 runs (98 to 100 atoms): 5,068 to 8,589 s each on 4 vCPUs (AMD EPYC).", "r²SCAN+rVV10 relaxation in VASP, 6 runs (98 to 100 atoms): 450 to 8,115 s each on 16 vCPUs (AMD EPYC, Intel Xeon).", "r²SCAN response to a field in VASP, 4 runs (98 to 100 atoms): 913 to 2,374 s each on 16 vCPUs (AMD EPYC, Intel Xeon).", "r²SCAN response to a field in VASP (again, by damped steps, as the Born charges had missed their sum rule), 4 runs (98 to 100 atoms): 1,455 to 3,698 s each on 16 vCPUs (AMD EPYC, Intel Xeon).", "r²SCAN+rVV10 force constants in VASP, 4 runs (98 to 100 atoms): 1,019 to 1,418 s each on 16 vCPUs (AMD EPYC, Intel Xeon).", "r²SCAN+rVV10 elastic constants in VASP, 5 runs (98 to 100 atoms): 1,199 to 2,911 s each on 16 vCPUs (AMD EPYC).", "HSE06 levels in VASP, 4 runs (98 to 100 atoms): 253 to 698 s each on 16 vCPUs (AMD EPYC, Intel Xeon).", "r²SCAN optical spectrum in VASP, 4 runs (98 to 100 atoms): 583 to 1,404 s each on 16 vCPUs (AMD EPYC).", "r²SCAN+rVV10 elastic constants in VASP, with no result: 2,023 s on 16 vCPUs (AMD EPYC)."]}